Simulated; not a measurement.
{"formula": "Mg3Zr2TiN6", "space_group": "C2/m", "property": "refractive index and optical absorption", "method": {"name": "r²SCAN by independent particles, moved to HSE06's gap, without excitons, local fields, phonons or spin–orbit coupling", "program": "dft", "known_error": "In our tests on 54 crystals with direct gaps over 1.2 eV, it missed the refractive index measured below the gap by 3% on average, while Abbe numbers were about a quarter too high, and absorption near the edge was often only half the measured."}, "notes": ["The onsets share the error of HSE06's gap. In our tests on 150 semiconductors to which it gave 1 to 4 eV, HSE06 missed the measured gap by 0.3 eV on average, and was up to about 1 eV too narrow in ionic ones."], "caution": "Some of these results are doubtful; see the notes after them.", "structure": {"cell": {"a": 13.66, "b": 3.15, "c": 6.25, "beta": 102.65}, "sites": [["Mg", "2a", 0, 0, 0], ["Mg", "4i", 0.3379, 0, 0.6682], ["Zr", "4i", 0.3354, 0, 0.1729], ["Ti", "2c", 0, 0, 0.5], ["N", "4i", 0.1583, 0, 0.5819], ["N", "4i", 0.1676, 0, 0.0782], ["N", "4i", 0.4985, 0, 0.2684]], "relaxed_in": "r²SCAN", "starting_structure": "a calculated one from the Alexandria database"}, "values": {"refractive_index_at_long_wavelengths": 2.78, "electronic_permittivity": 7.73, "refractive_index_at_589_nm": 3.06, "refractive_index_at_589_nm_by_polarisation": {"at 35° from c": 2.81, "at 48° from a": 3.17, "along b": 3.19}, "birefringence_at_long_wavelengths": 0.279, "birefringence_at_589_nm": 0.379, "abbe_number": null, "onset_of_direct_absorption_at_1_per_μm_eV": 2.85, "onset_above_band_gap_eV": 1.12, "onset_of_direct_absorption_at_10_per_μm_eV": 3.06, "direct_absorption_at_589_nm_per_μm": 0.17, "efficiency_of_an_ideal_solar_cell_0.5_μm_thick_by_direct_absorption_percent": 7.6}, "ground_state": {"method": "r²SCAN", "program": "dft", "energy_above_hull_meV_per_atom": 31, "magnetic_order": "none"}, "notes_on_the_results": {"notes": ["Every transition is moved up by 0.71 eV, which makes the least direct gap 2.04 eV, as in HSE06. The band gap in HSE06 is 1.73 eV, and without phonons nothing is absorbed between the two.", "The transition across r²SCAN's least direct gap, at Γ, is weak: its Kane energy 2|p|²/m is 0.10 eV, as a mean over polarisations. That is summed over the 2 transitions within about 0.03 eV of the lowest. The first transition at that point whose mean Kane energy is 1 eV or more lies 1.00 eV higher.", "Direct absorption that is under 1 per μm, but can still matter in a thick piece, begins at the least direct gap of 2.04 eV.", "Some polarisation reaches 1 per μm at 2.65 eV, and at 3.01 eV all of them do, a spread of 0.36 eV. The first polarisation lies along b and the last at 25° from a, 90° apart.", "Up to 9 eV, the mean ε₂, smoothed, has peaks of 12 at 3.7 eV and 7.3 at 7.3 eV.", "Light of 589 nm lies above the direct gap, so the index there is the real part of a complex one, which we haven't tested and which can change fast with the wavelength. The mean index rises by 0.2825 from 656 to 486 nm, for an Abbe number of 7.3, which doesn't count, since the crystal absorbs at or near those wavelengths.", "Sunlight (AM1.5G) offers 21.6 mA/cm² above the band gap of 1.73 eV, of which a film 500 nm thick on a mirror, with no reflection at its front, absorbs 5.9 by direct transitions. With only the radiative loss of a perfect absorber with that gap, a film's efficiency would be 7.6%. With so indirect a gap a real film also absorbs with a phonon's help, as silicon does, and could be far more efficient.", "The remaining notes are on the crystal's structure and ground state.", "At its size, the gap in r²SCAN is typically 20 to 40% too narrow, by our tests, and can be under half the real one."]}, "run_times": {"this_property": ["HSE06 single point with band energies (12 atoms, 135 k-points, bands at 6 k-points): 25 s on 16 vCPUs (AMD EPYC).", "r²SCAN single point with independent-particle optics, 2 runs (12 atoms, 144 k-points): 17 s (1 k-point for the optics, 31 empty bands) and 7.4 min (47 empty bands) on 4 vCPUs (AMD EPYC).", "Together these used 37 vCPU-minutes."]}}